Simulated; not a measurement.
{"material": "amorphous SiO₂/largely crystalline HfO₂ with an oxide layer of 75% Ti and 25% V", "family": "dipole layers between amorphous silica and largely crystalline hafnia", "design": {"dopant": "V", "codopant": "Ti", "share": 75}, "added_cations_1e14_per_cm2": {"Ti": 5.44, "V": 1.81}, "method": "Learned potentials made this structure. NEP89 quenched the two films, and PET-MAD relaxed them, and then, with every mass set to 25 u, melted the middle of the stack at 5000 K, held it at 3200 K for 4.5 ps, cooled it to 1400 K in 9 ps and then to 100 K, and relaxed it. r²SCAN at 500 eV (PAW, Γ point, dipole correction) then relaxed it for up to 12 steps, towards 0.12 eV/Å. Atoms tagged 0 stayed where the potentials put them, and those tagged 2 moved as one body. The undoped stacks' and crystalline oxides' values were calculated beforehand in the DFT code, with the same PAW files. A threshold shift is the vacuum step of a blank, which is the same stack with a layer of HfO₂, less this stack's.", "check_against_measurements": "This method missed its check: for six elements, differences between mean shifts were 0.32 V off, where 0.25 was allowed and predicting no change gives 0.44. That supports a large change's direction, and not its size. The other quantities are unchecked. Measured with Ti alone, in other stacks: about +0.25 V for 1 nm of its oxide (Maeng et al., Applied Physics Letters 96, 082905, 2010). No measured shift was compared for V.", "limits": "There is no silicon channel, gate metal or fixed charge, and the layer was put at the interface by hand. The potentials have no explicit long-range electrostatics. PET-MAD's energies favour large dipoles more than r²SCAN's do, so it probably exaggerates differences between layers. The slab's free faces can set its gap. The melt's height is fixed by an assumed volume for each oxide, which the added thickness mostly repeats.", "note": "This is one small glass. Its step scatters from glass to glass by 0.6 to 1.2 V, depending on the layer, so only the mean of many is a prediction. A state's shares are as the DFT code divides it among the atoms, and another division would give other shares.", "zero_of_the_shifts": "The blank only adds HfO₂ to HfO₂, which should shift nothing, yet its vacuum step lies 0.26 ± 0.05 V from that of the stack with no layer, for an unknown cause. So the zero of these shifts is unsure by about that much, and those from the blank were mostly more negative than the measured ones. This layer's mean shift is negative from the blank and positive from the stack with no layer, so the calculation doesn't show which way it moves a threshold.", "threshold_shift_of_all_cells_V": {"mean": -0.18, "standard_error": 0.066, "cells": 126, "mean_from_the_stack_with_no_layer": 0.095}, "r2SCAN": {"vacuum_step_hafnia_less_silica_eV": -1.312, "slab_gap_eV": 2.864, "highest_filled_state_shares": {"O": 0.95, "Si": 0.0, "Hf": 0.05, "Ti": 0.0, "V": 0.0}, "lowest_empty_state_shares": {"O": 0.27, "Si": 0.0, "Hf": 0.04, "Ti": 0.02, "V": 0.67}, "threshold_shift_V": -0.478, "largest_force_left_eV_per_angstrom": 0.112, "dopants": {"Ti": {"effective_coordination_number": 3.97, "oxygen_bond_angstrom": 1.84, "share_of_its_oxygens_on_Si": 0.3, "share_of_its_oxygens_on_Hf": 0.55}, "V": {"effective_coordination_number": 3.95, "oxygen_bond_angstrom": 1.719, "share_of_its_oxygens_on_Si": 0.12, "share_of_its_oxygens_on_Hf": 0.88}}, "Si_O_Si_bridges": 44, "oxygens_on_one_Si": 8, "O_O_bonds": 0}, "structure_from_the_learned_potentials": {"cell_angstrom": [10.5, 10.5, 29.0], "elements": "O O Si O Si O Si O O O O Si O Si O O Si O O O O O O Si O O O O Si O O O Si Si Si O O Si O O Si O Si O O Si Si O O Si O Si Si O Si Si O O O O O O O O O O O Si O O Si Si Hf O O Hf O Hf Hf O O O O O O Hf O Hf O O O O O Hf Hf O Hf Hf O O Hf Hf O O Hf Hf Hf O O Hf O Hf O O O O O O Hf Hf O O O Hf O Hf O O O O O O O O O O O O Hf O O O Hf Hf O Ti O Ti V Ti O O O O O Ti O O O O V O O O O O Ti O Ti", "tags": "1110001100010010101011111100111101111010010011000101000010111001101101012222221122122222112122221221112112112121112222121212112111211111211211211111111111111111111111111", "positions_angstrom": [[9.058, 4.589, 9.778], [3.387, 5.751, 9.806], [9.634, 7.671, 14.134], [10.055, 2.446, 8.907], [4.059, 4.326, 5.957], [10.076, 6.903, 7.749], [2.57, 6.924, 10.61], [0.089, 0.492, 12.03], [9.13, 8.247, 5.87], [6.52, 6.773, 7.712], [8.006, 0.011, 5.802], [4.614, 9.257, 10.581], [5.602, 4.932, 5.891], [1.937, 6.441, 5.649], [1.324, 7.418, 9.681], [5.473, 0.71, 6.539], [6.432, 5.348, 12.003], [7.048, 4.171, 7.944], [6.97, 6.873, 12.241], [9.766, 10.467, 7.655], [8.929, 0.33, 10.053], [5.436, 8.255, 9.623], [4.192, 0.211, 9.941], [3.228, 1.43, 9.43], [3.581, 3.036, 9.643], [9.436, 7.333, 12.526], [3.003, 5.303, 5.111], [2.064, 6.485, 7.274], [9.027, 0.283, 11.649], [7.327, 4.045, 12.531], [1.298, 4.359, 9.113], [5.06, 5.064, 12.821], [3.913, 1.186, 6.383], [8.141, 7.839, 11.606], [7.461, 4.173, 9.539], [2.592, 7.353, 14.503], [1.937, 6.248, 11.935], [9.46, 9.825, 6.165], [6.495, 5.209, 10.362], [7.665, 1.368, 7.996], [1.809, 9.397, 5.906], [7.968, 7.775, 9.95], [6.841, 5.403, 6.888], [6.835, 9.361, 7.915], [8.264, 9.413, 12.038], [10.453, 3.717, 9.782], [6.793, 7.977, 8.771], [0.389, 10.054, 5.381], [3.007, 0.001, 5.674], [5.457, 0.272, 13.041], [3.948, 2.685, 5.665], [2.955, 4.412, 8.966], [1.074, 7.456, 8.109], [0.328, 6.162, 5.344], [9.141, 1.09, 8.671], [9.542, 6.713, 6.222], [2.137, 1.978, 12.756], [3.537, 4.511, 7.438], [5.557, 9.686, 11.832], [7.159, 2.745, 10.292], [8.074, 5.63, 15.526], [3.166, 1.264, 7.829], [1.465, 8.93, 7.469], [0.314, 3.122, 11.26], [3.371, 8.287, 11.002], [2.218, 7.992, 5.144], [3.969, 0.084, 13.616], [7.109, 2.542, 11.922], [8.254, 5.712, 6.109], [1.824, 1.21, 10.205], [6.946, 0.243, 7.045], [1.09, 1.702, 11.574], [9.818, 8.83, 23.452], [2.814, 2.332, 21.883], [8.063, 4.736, 23.878], [8.066, 0.922, 22.363], [9.812, 2.334, 21.88], [4.565, 0.922, 22.366], [4.626, 4.089, 14.526], [6.528, 2.222, 18.419], [2.814, 7.58, 21.867], [1.066, 9.974, 23.884], [6.205, 3.342, 15.694], [8.069, 9.978, 23.884], [9.816, 5.053, 22.064], [6.316, 8.831, 23.456], [6.314, 10.307, 22.074], [1.067, 6.168, 22.346], [8.331, 8.248, 14.913], [8.285, 0.882, 20.176], [4.562, 9.978, 23.889], [2.725, 9.762, 16.041], [9.821, 7.58, 21.864], [2.816, 3.586, 23.465], [6.315, 3.589, 23.46], [8.063, 2.292, 23.836], [2.624, 7.654, 19.772], [9.814, 3.587, 23.462], [9.817, 10.307, 22.068], [3.551, 7.438, 17.874], [4.24, 9.357, 17.413], [6.645, 5.306, 16.891], [4.567, 2.29, 23.84], [3.05, 9.592, 19.236], [6.267, 7.068, 19.535], [1.066, 0.921, 22.362], [9.542, 2.767, 19.871], [1.126, 6.36, 20.218], [1.065, 7.532, 23.822], [9.783, 7.177, 19.548], [1.066, 4.73, 23.88], [2.99, 6.395, 16.264], [5.495, 8.732, 15.968], [8.629, 8.899, 19.211], [6.316, 5.054, 22.058], [8.068, 7.538, 23.818], [6.311, 2.333, 21.88], [2.817, 5.051, 22.066], [6.62, 0.25, 19.061], [8.066, 6.171, 22.344], [0.262, 8.85, 14.428], [4.567, 4.735, 23.88], [8.038, 6.408, 20.263], [2.815, 8.829, 23.454], [0.978, 0.948, 20.175], [10.07, 10.27, 19.114], [1.061, 2.287, 23.837], [4.408, 6.625, 20.264], [0.086, 10.111, 17.116], [2.269, 4.984, 17.453], [6.318, 7.584, 21.866], [4.941, 1.165, 20.254], [8.793, 1.754, 15.614], [0.155, 3.63, 16.156], [6.574, 10.477, 14.189], [8.21, 3.895, 17.301], [4.569, 7.537, 23.818], [7.911, 3.696, 20.214], [5.997, 3.339, 19.94], [2.815, 10.305, 22.071], [0.707, 3.838, 19.501], [9.798, 6.13, 17.834], [4.566, 6.17, 22.345], [3.087, 1.089, 19.362], [5.735, 1.835, 12.502], [1.685, 6.095, 13.708], [1.929, 2.113, 17.828], [7.057, 9.441, 15.585], [2.11, 3.667, 18.528], [2.683, 1.186, 14.31], [9.668, 1.683, 18.175], [0.721, 8.669, 19.457], [2.659, 4.859, 14.624], [4.825, 5.569, 15.922], [10.453, 6.278, 14.644], [9.582, 5.151, 16.343], [6.858, 7.07, 17.653], [7.195, 0.17, 17.082], [4.397, 0.75, 17.833], [5.677, 9.011, 19.023], [1.074, 9.216, 15.98], [8.281, 1.533, 12.34], [3.685, 2.434, 15.015], [3.542, 3.331, 19.417], [5.925, 5.004, 18.853], [1.226, 7.729, 16.686], [7.428, 2.334, 16.652], [1.031, 0.99, 15.147], [10.459, 1.844, 16.361]]}, "structure_after_r2SCAN": {"cell_angstrom": [10.5, 10.5, 29.0], "elements": "O O Si O Si O Si O O O O Si O Si O O Si O O O O O O Si O O O O Si O O O Si Si Si O O Si O O Si O Si O O Si Si O O Si O Si Si O Si Si O O O O O O O O O O O Si O O Si Si Hf O O Hf O Hf Hf O O O O O O Hf O Hf O O O O O Hf Hf O Hf Hf O O Hf Hf O O Hf Hf Hf O O Hf O Hf O O O O O O Hf Hf O O O Hf O Hf O O O O O O O O O O O O Hf O O O Hf Hf O Ti O Ti V Ti O O O O O Ti O O O O V O O O O O Ti O Ti", "tags": "1110001100010010101011111100111101111010010011000101000010111001101101012222221122122222112122221221112112112121112222121212112111211111211211211111111111111111111111111", "positions_angstrom": [[9.083, 4.609, 9.752], [3.418, 5.763, 9.762], [9.608, 7.749, 14.04], [10.055, 2.446, 8.907], [4.059, 4.326, 5.957], [10.076, 6.903, 7.749], [2.596, 6.923, 10.569], [0.091, 0.543, 12.034], [9.13, 8.247, 5.87], [6.52, 6.773, 7.712], [8.006, 0.011, 5.802], [4.615, 9.257, 10.569], [5.602, 4.932, 5.891], [1.937, 6.441, 5.649], [1.339, 7.442, 9.674], [5.473, 0.71, 6.539], [6.43, 5.398, 11.956], [7.048, 4.171, 7.944], [6.953, 6.924, 12.217], [9.766, 10.467, 7.655], [8.929, 0.342, 10.055], [5.428, 8.25, 9.609], [4.161, 0.201, 9.939], [3.217, 1.432, 9.428], [3.588, 3.033, 9.647], [9.435, 7.344, 12.447], [3.003, 5.303, 5.111], [2.064, 6.485, 7.274], [9.035, 0.322, 11.649], [7.318, 4.098, 12.505], [1.313, 4.358, 9.093], [5.023, 5.098, 12.693], [3.913, 1.186, 6.383], [8.129, 7.881, 11.577], [7.487, 4.203, 9.524], [2.547, 7.399, 14.302], [1.918, 6.174, 11.829], [9.46, 9.825, 6.165], [6.534, 5.262, 10.322], [7.665, 1.368, 7.996], [1.809, 9.397, 5.906], [7.976, 7.803, 9.93], [6.841, 5.403, 6.888], [6.835, 9.361, 7.915], [8.282, 9.444, 12.036], [10.469, 3.724, 9.766], [6.793, 7.977, 8.771], [0.389, 10.054, 5.381], [3.007, 0.001, 5.674], [5.474, 0.324, 12.968], [3.948, 2.685, 5.665], [2.968, 4.407, 8.964], [1.074, 7.456, 8.109], [0.328, 6.162, 5.344], [9.141, 1.09, 8.671], [9.542, 6.713, 6.222], [2.203, 1.993, 12.698], [3.537, 4.511, 7.438], [5.599, 9.724, 11.774], [7.172, 2.782, 10.272], [8.024, 5.713, 15.284], [3.166, 1.264, 7.829], [1.465, 8.93, 7.469], [0.329, 3.151, 11.253], [3.397, 8.264, 11.02], [2.218, 7.992, 5.144], [4.001, 0.118, 13.545], [7.114, 2.594, 11.898], [8.254, 5.712, 6.109], [1.799, 1.224, 10.175], [6.946, 0.243, 7.045], [1.107, 1.73, 11.561], [9.766, 9.004, 23.215], [2.763, 2.507, 21.646], [8.012, 4.911, 23.642], [8.015, 1.097, 22.127], [9.761, 2.509, 21.644], [4.514, 1.097, 22.13], [4.564, 4.105, 14.381], [6.49, 2.334, 18.234], [2.763, 7.755, 21.63], [1.014, 10.149, 23.647], [6.168, 3.426, 15.523], [8.018, 10.153, 23.648], [9.765, 5.228, 21.827], [6.265, 9.006, 23.219], [6.263, 10.482, 21.838], [1.016, 6.343, 22.11], [8.315, 8.319, 14.824], [8.253, 1.066, 19.97], [4.511, 10.153, 23.653], [2.687, 9.963, 15.795], [9.77, 7.755, 21.627], [2.765, 3.76, 23.228], [6.264, 3.764, 23.223], [8.012, 2.467, 23.599], [2.568, 7.822, 19.538], [9.763, 3.762, 23.226], [9.766, 10.482, 21.832], [3.539, 7.594, 17.661], [4.192, 9.527, 17.2], [6.615, 5.438, 16.674], [4.516, 2.465, 23.603], [2.973, 9.758, 18.991], [6.207, 7.212, 19.287], [1.015, 1.096, 22.126], [9.481, 2.942, 19.64], [1.064, 6.536, 19.974], [1.014, 7.707, 23.586], [9.719, 7.353, 19.318], [1.015, 4.905, 23.644], [3.017, 6.527, 16.065], [5.417, 8.835, 15.764], [8.529, 9.094, 19.029], [6.264, 5.229, 21.822], [8.017, 7.713, 23.581], [6.26, 2.508, 21.643], [2.766, 5.226, 21.83], [6.591, 0.366, 18.9], [8.015, 6.346, 22.108], [0.219, 8.95, 14.271], [4.516, 4.91, 23.644], [7.984, 6.576, 20.028], [2.764, 9.004, 23.218], [0.915, 1.134, 19.947], [10.004, 10.439, 18.93], [1.01, 2.462, 23.6], [4.35, 6.782, 20.034], [0.018, 10.223, 16.94], [2.205, 5.162, 17.246], [6.266, 7.758, 21.629], [4.882, 1.31, 20.029], [8.733, 1.868, 15.411], [0.118, 3.767, 15.927], [6.615, 10.567, 14.096], [8.173, 4.024, 17.119], [4.518, 7.712, 23.581], [7.854, 3.865, 20.0], [5.949, 3.495, 19.716], [2.764, 10.48, 21.834], [0.642, 4.022, 19.273], [9.72, 6.308, 17.599], [4.515, 6.344, 22.109], [3.037, 1.253, 19.118], [5.72, 1.9, 12.447], [1.629, 6.1, 13.586], [1.863, 2.288, 17.606], [7.022, 9.5, 15.49], [2.05, 3.84, 18.312], [2.69, 1.18, 14.279], [9.604, 1.838, 17.95], [0.648, 8.846, 19.255], [2.619, 4.896, 14.503], [4.807, 5.652, 15.702], [10.431, 6.375, 14.574], [9.533, 5.276, 16.134], [6.82, 7.215, 17.41], [7.148, 0.266, 16.93], [4.322, 0.925, 17.598], [5.602, 9.156, 18.807], [1.026, 9.378, 15.801], [8.278, 1.579, 12.318], [3.651, 2.46, 14.982], [3.484, 3.492, 19.187], [5.875, 5.152, 18.625], [1.251, 7.908, 16.515], [7.396, 2.445, 16.48], [0.947, 1.088, 14.976], [10.396, 1.994, 16.155]]}, "run_times": ["melt and quench of 2 cells with the learned potential PET-MAD, 64 runs (169 atoms): 1,965 to 6,290 s each on 4 vCPUs (AMD EPYC, Intel Xeon).", "r²SCAN relaxation, 128 runs (169 atoms): 113 to 1,026 s each on 16 vCPUs (AMD EPYC, Intel Xeon).", "HSE06 single point, 4 runs (169 atoms): 698 to 1,092 s each on 16 vCPUs (AMD EPYC, Intel Xeon)."]}